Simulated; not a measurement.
{"formula": "Sr2Zn3Al4Sn", "space_group": "P-4m2", "property": "Bader charges", "method": {"name": "r²SCAN, with Bader's analysis of the density", "program": "our DFT code", "known_error": "In our tests on over 100 crystals, our DFT code's and VASP's mean charges of an element differed by 0.01 e in the median, and by about 0.3 e at most, in perchlorates, where our DFT code's match a calculation with all the electrons."}, "notes": ["Sites are numbered by element in the order of the structure's list, and are given only where an element's atoms differ by 0.05 e or more.", "A Bader charge is not an oxidation state: in a salt it's usually smaller, and in an alloy it also counts how the atoms share the space.", "Our own script averages the atoms' charges, and gives any maximum of the density on a bond between two like atoms of a non-metal or metalloid to those atoms.", "Electrons between the atoms, as in an electride, count as an atom's unless the density has a maximum there.", "The values leave out spin–orbit coupling."], "values": {"mean_charges_e": {"Sr": 1.33, "Zn": -1.12, "Al": 0.51, "Sn": -1.32}, "charges_of_unlike_sites_e": {"Zn1": -0.53, "Zn2": -1.42}, "mean_basin_volumes_Å3": {"Sr": 19.4, "Zn": 24.7, "Al": 17.6, "Sn": 32.9}}, "structure": {"cell": {"a": 4.349, "c": 11.427}, "sites": [["Sr", "2g", 0, 0.5, 0.2583], ["Zn", "1a", 0, 0, 0], ["Zn", "2g", 0, 0.5, 0.6308], ["Al", "1c", 0.5, 0.5, 0.5], ["Al", "1d", 0, 0, 0.5], ["Al", "2g", 0, 0.5, 0.8533], ["Sn", "1b", 0.5, 0.5, 0]], "relaxed_in": "r²SCAN", "starting_structure": "a calculated one from the Alexandria database"}, "ground_state": {"method": "r²SCAN", "program": "our DFT code", "energy_above_hull_meV_per_atom": 55, "magnetic_order": "none"}, "run_times": {"this_property": ["Our DFT code, r²SCAN single point with Bader charges (10 atoms, 384 k-points): 38 s on 4 vCPUs (AMD EPYC)."]}}